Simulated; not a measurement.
{"formula": "YSc2MgIn4", "space_group": "R-3m", "property": "Bader charges", "method": {"name": "r²SCAN, with Bader's analysis of the density", "program": "our DFT code", "known_error": "In our tests on over 100 crystals, our DFT code's and VASP's mean charges of an element differed by 0.01 e in the median, and by about 0.3 e at most, in perchlorates, where our DFT code's match a calculation with all the electrons."}, "notes": ["A Bader charge is not an oxidation state: in a salt it's usually smaller, and in an alloy it also counts how the atoms share the space.", "Our own script averages the atoms' charges, and gives any maximum of the density on a bond between two like atoms of a non-metal or metalloid to those atoms.", "Electrons between the atoms, as in an electride, count as an atom's unless the density has a maximum there."], "values": {"mean_charges_e": {"Y": 1.41, "Sc": 1.35, "Mg": 1.49, "In": -1.4}, "mean_basin_volumes_Å3": {"Y": 17.5, "Sc": 14.0, "Mg": 7.4, "In": 33.9}}, "structure": {"cell": {"a": 5.059, "c": 25.498}, "sites": [["Y", "3a", 0, 0, 0], ["Sc", "6c", 0, 0, 0.2461], ["Mg", "3b", 0, 0, 0.5], ["In", "6c", 0, 0, 0.1265], ["In", "6c", 0, 0, 0.3783]], "relaxed_in": "r²SCAN", "starting_structure": "a calculated one from the Alexandria database"}, "ground_state": {"method": "r²SCAN", "program": "our DFT code", "energy_above_hull_meV_per_atom": 108, "magnetic_order": "none"}, "run_times": {"this_property": ["Our DFT code, r²SCAN single point with Bader charges (8 atoms, 500 k-points): 27 s on 4 vCPUs (Intel Xeon)."]}}